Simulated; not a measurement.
{"series": "NH₂, at the dangling bond that H166 leaves in a stack of Si₃N₄ on the polar faces of Al₀.₂₅Ga₀.₇₅N, and in stacks of the same bonding, by the channel's share of Al", "what_changes": "the channel's share of Al", "about": "These values are gathered from the members' own records, and the series may have further members that aren't given here. A pair of members is compared in the methods that have both. The methods disagree on it if two put it in opposite orders, each by more than any stated margin, and it's otherwise too close to tell if one is within that margin. Signs are counted likewise. A percentage is null where the mean size is within the margin. Agreement between methods doesn't show that they're right.", "quantities": [{"quantity": "the binding energy against the free atoms or radicals, in eV, with the Fermi level at mid-gap in the material that each member names", "methods_and_checks": [{"for": ["0%: a dangling bond on Si, backed by three N, with GaN"], "about": "Plane-wave PAW DFT, with waves that fade out about a cutoff of 510 eV and end at 561, the one k-point (¼, ¼, ¼) and 0.01 eV of Gaussian smearing. The meta-GGA r²SCAN and the screened hybrid HSE06 each relaxed all the atoms, at a fixed lattice. The learned potential PET-MAD proposed the forms. Each defect is in its lowest held charge, and a group such as OH is whole unless a note says otherwise. A layer's band edges are calculated apart, in the same functional on a k-mesh, and lined up by the potential at its inner atoms. They are the bulk material's, and lack a thin layer's confinement, though a monolayer's are those of the lone sheet. A crystal's have r²SCAN's shift from spin–orbit coupling, which nothing else has, and a glass's lie in the tails of its bands. Against 10 measured activation energies of H₂'s reaction with dangling bonds and of the H's loss, with zero-point terms, HSE06 was 0.35 eV off on average (16% of their size). That missed our marks, but beat predicting no change between like cases. The others' mean misses were: HISS 0.36 eV (17%), r²SCAN 0.39 eV (18%). At the Si and Ge of a channel, its barriers counted from H₂ in the gas were on average 0.33 eV too low (21%), and its energies to free an H atom 0.48 eV too high (18%). Some of the measured barriers count from H₂ dissolved in the oxide, which could move that first error by 0.1 eV (6%) either way. Those are all in Si, SiGe, SiC or SiO₂, and no other material's, passivant's or step's energy was checked. r²SCAN's anharmonic X–H stretches were on average 2.6% from 12 measured ones, some of them on free surfaces. That failed our check, as it did no better between like cases than predicting no change. Against 10 measured levels of dangling bonds at Si and SiC under SiO₂, HSE06 was 0.58 eV off on average (28% of the gap). That failed our check, as it did no better between like cases than predicting no change. On Si its +1/0 levels were on average 0.31 eV too low (28%), and its 0/−1 levels 0.13 eV too high (12%). On SiC those of a C adatom over a second-layer C, which may not be the measured centre, were 2.01 eV too high (62%). On the hollow site, which was tried afterwards, its +1/0 level was 0.43 eV too low (13%), and its 0/−1 level 0.92 eV too high (28%). Against 46 measured levels of main-group defects in bulk crystals, placed in the middle of such stacks' channels, HSE06 gave a value for 43, and was 0.13 eV off on average (7% of the gap). That missed our marks, but beat predicting no change between like cases. Against 24 measured levels of transition metals placed likewise, HSE06 was 0.18 eV off on average (13% of the gap). That passed our check. Against 9 measured levels in insulators, which are less surely assigned, HSE06 gave a value for 7, and was 0.54 eV off on average (8% of the insulator's calculated gap), mostly too low. That missed our marks, but beat predicting no change between like cases. Against 36 measured valence offsets at insulators, HSE06 was 0.73 eV off on average (36% of their size), mostly too low. That missed our marks, but beat predicting no change between like cases. HSE06's isotropic hyperfine couplings were a median of 22% from 9 measured ones. That missed our marks, but beat predicting no change between like cases. For Si₃N₄ on the polar faces of GaN, the HSE06 barrier for holes from amorphous Si₃N₄ into GaN, at its (0001) face, is 0.10 eV (23%) over the median of 4 laboratories' measurements, which span 1.6 eV. For Si₃N₄ on the polar faces of GaN, the HSE06 barrier for holes from GaN into amorphous Si₃N₄, at its (000-1) face, is 0.51 eV (11% of the latter layer's calculated gap) under the median of 2 laboratories' measurements. At the nitride's K centre (a dangling bond on Si with three N behind it), HSE06 had the neutral's spin on that Si, as measured, at 6 of 6 sites, and the measured negative U at 2 of 6 sites (with no value at 1). The mean of its two levels was 1.22 eV too low (27% of the gap). This is no independent check. "}, {"for": ["25%: a dangling bond on Si, backed by three N, with Al₀.₂₅Ga₀.₇₅N"], "about": "Plane-wave PAW DFT, with waves that fade out about a cutoff of 510 eV and end at 561, the one k-point (¼, ¼, ¼) and 0.01 eV of Gaussian smearing. The meta-GGA r²SCAN and the screened hybrid HSE06 each relaxed all the atoms, at a fixed lattice. The learned potential PET-MAD proposed the forms. Each defect is in its lowest held charge, and a group such as OH is whole unless a note says otherwise. A layer's band edges are calculated apart, in the same functional on a k-mesh, and lined up by the potential at its inner atoms. They are the bulk material's, and lack a thin layer's confinement, though a monolayer's are those of the lone sheet. A crystal's have r²SCAN's shift from spin–orbit coupling, which nothing else has, and a glass's lie in the tails of its bands. Against 10 measured activation energies of H₂'s reaction with dangling bonds and of the H's loss, with zero-point terms, HSE06 was 0.35 eV off on average (16% of their size). That missed our marks, but beat predicting no change between like cases. The others' mean misses were: HISS 0.36 eV (17%), r²SCAN 0.39 eV (18%). At the Si and Ge of a channel, its barriers counted from H₂ in the gas were on average 0.33 eV too low (21%), and its energies to free an H atom 0.48 eV too high (18%). Some of the measured barriers count from H₂ dissolved in the oxide, which could move that first error by 0.1 eV (6%) either way. Those are all in Si, SiGe, SiC or SiO₂, and no other material's, passivant's or step's energy was checked. r²SCAN's anharmonic X–H stretches were on average 2.6% from 12 measured ones, some of them on free surfaces. That failed our check, as it did no better between like cases than predicting no change. Against 10 measured levels of dangling bonds at Si and SiC under SiO₂, HSE06 was 0.58 eV off on average (28% of the gap). That failed our check, as it did no better between like cases than predicting no change. On Si its +1/0 levels were on average 0.31 eV too low (28%), and its 0/−1 levels 0.13 eV too high (12%). On SiC those of a C adatom over a second-layer C, which may not be the measured centre, were 2.01 eV too high (62%). On the hollow site, which was tried afterwards, its +1/0 level was 0.43 eV too low (13%), and its 0/−1 level 0.92 eV too high (28%). Against 46 measured levels of main-group defects in bulk crystals, placed in the middle of such stacks' channels, HSE06 gave a value for 43, and was 0.13 eV off on average (7% of the gap). That missed our marks, but beat predicting no change between like cases. Against 24 measured levels of transition metals placed likewise, HSE06 was 0.18 eV off on average (13% of the gap). That passed our check. Against 9 measured levels in insulators, which are less surely assigned, HSE06 gave a value for 7, and was 0.54 eV off on average (8% of the insulator's calculated gap), mostly too low. That missed our marks, but beat predicting no change between like cases. Against 36 measured valence offsets at insulators, HSE06 was 0.73 eV off on average (36% of their size), mostly too low. That missed our marks, but beat predicting no change between like cases. HSE06's isotropic hyperfine couplings were a median of 22% from 9 measured ones. That missed our marks, but beat predicting no change between like cases. For Si₃N₄ on the polar faces of Al₀.₂₅Ga₀.₇₅N, the HSE06 barrier for holes from Al₀.₂₅Ga₀.₇₅N into amorphous Si₃N₄, at its (0001) face, is 0.83 eV (19% of the latter layer's calculated gap) under one laboratory's measurement. For Si₃N₄ on the polar faces of Al₀.₂₅Ga₀.₇₅N, the HSE06 barrier for electrons from Al₀.₂₅Ga₀.₇₅N into amorphous Si₃N₄, at its (0001) face, is 0.70 eV (94%) over one laboratory's measurement. At the nitride's K centre (a dangling bond on Si with three N behind it), HSE06 had the neutral's spin on that Si, as measured, at 6 of 6 sites, and the measured negative U at 2 of 6 sites (with no value at 1). The mean of its two levels was 1.22 eV too low (27% of the gap). This is no independent check. "}], "members": [{"member": "0%: a dangling bond on Si, backed by three N, with GaN", "note": "The stack was built round an H atom at this site, so a larger passivant may have less room than one that was there as the insulator grew.", "HSE06": 4.18, "HISS": 4.38, "r²SCAN": 4.23}, {"member": "25%: a dangling bond on Si, backed by three N, with Al₀.₂₅Ga₀.₇₅N", "note": "The stack was built round an H atom at this site, so a larger passivant may have less room than one that was there as the insulator grew.", "HSE06": 4.2, "HISS": 4.39, "r²SCAN": 4.25}], "agreement": {"margin": 0.05, "all methods": {"on_each_member's_sign": {"agree": 2, "disagree": 0}, "on_each_pair's_order": {"agree": 0, "disagree": 0, "too_close_to_tell": 1}}, "HISS against HSE06": {"on_each_member's_sign": {"agree": 2, "disagree": 0}, "on_each_pair's_order": {"agree": 0, "disagree": 0, "too_close_to_tell": 1}, "mean_difference": 0.195, "mean_absolute_difference_as_percent_of_the_mean_size": 4.7, "mean_absolute_difference_in_changes_between_members_as_percent_of_their_mean_size": null}, "r²SCAN against HSE06": {"on_each_member's_sign": {"agree": 2, "disagree": 0}, "on_each_pair's_order": {"agree": 0, "disagree": 0, "too_close_to_tell": 1}, "mean_difference": 0.05, "mean_absolute_difference_as_percent_of_the_mean_size": 1.2, "mean_absolute_difference_in_changes_between_members_as_percent_of_their_mean_size": null}}}, {"quantity": "the energy that passivation takes up, in eV, with atoms exchanged with their elements and the Fermi level at mid-gap in the material that each member names", "methods_and_checks": [{"for": ["0%: a dangling bond on Si, backed by three N, with GaN"], "about": "Plane-wave PAW DFT, with waves that fade out about a cutoff of 510 eV and end at 561, the one k-point (¼, ¼, ¼) and 0.01 eV of Gaussian smearing. The meta-GGA r²SCAN and the screened hybrid HSE06 each relaxed all the atoms, at a fixed lattice. The learned potential PET-MAD proposed the forms. Each defect is in its lowest held charge, and a group such as OH is whole unless a note says otherwise. A layer's band edges are calculated apart, in the same functional on a k-mesh, and lined up by the potential at its inner atoms. They are the bulk material's, and lack a thin layer's confinement, though a monolayer's are those of the lone sheet. A crystal's have r²SCAN's shift from spin–orbit coupling, which nothing else has, and a glass's lie in the tails of its bands. Against 10 measured activation energies of H₂'s reaction with dangling bonds and of the H's loss, with zero-point terms, HSE06 was 0.35 eV off on average (16% of their size). That missed our marks, but beat predicting no change between like cases. The others' mean misses were: HISS 0.36 eV (17%), r²SCAN 0.39 eV (18%). At the Si and Ge of a channel, its barriers counted from H₂ in the gas were on average 0.33 eV too low (21%), and its energies to free an H atom 0.48 eV too high (18%). Some of the measured barriers count from H₂ dissolved in the oxide, which could move that first error by 0.1 eV (6%) either way. Those are all in Si, SiGe, SiC or SiO₂, and no other material's, passivant's or step's energy was checked. r²SCAN's anharmonic X–H stretches were on average 2.6% from 12 measured ones, some of them on free surfaces. That failed our check, as it did no better between like cases than predicting no change. Against 10 measured levels of dangling bonds at Si and SiC under SiO₂, HSE06 was 0.58 eV off on average (28% of the gap). That failed our check, as it did no better between like cases than predicting no change. On Si its +1/0 levels were on average 0.31 eV too low (28%), and its 0/−1 levels 0.13 eV too high (12%). On SiC those of a C adatom over a second-layer C, which may not be the measured centre, were 2.01 eV too high (62%). On the hollow site, which was tried afterwards, its +1/0 level was 0.43 eV too low (13%), and its 0/−1 level 0.92 eV too high (28%). Against 46 measured levels of main-group defects in bulk crystals, placed in the middle of such stacks' channels, HSE06 gave a value for 43, and was 0.13 eV off on average (7% of the gap). That missed our marks, but beat predicting no change between like cases. Against 24 measured levels of transition metals placed likewise, HSE06 was 0.18 eV off on average (13% of the gap). That passed our check. Against 9 measured levels in insulators, which are less surely assigned, HSE06 gave a value for 7, and was 0.54 eV off on average (8% of the insulator's calculated gap), mostly too low. That missed our marks, but beat predicting no change between like cases. Against 36 measured valence offsets at insulators, HSE06 was 0.73 eV off on average (36% of their size), mostly too low. That missed our marks, but beat predicting no change between like cases. HSE06's isotropic hyperfine couplings were a median of 22% from 9 measured ones. That missed our marks, but beat predicting no change between like cases. For Si₃N₄ on the polar faces of GaN, the HSE06 barrier for holes from amorphous Si₃N₄ into GaN, at its (0001) face, is 0.10 eV (23%) over the median of 4 laboratories' measurements, which span 1.6 eV. For Si₃N₄ on the polar faces of GaN, the HSE06 barrier for holes from GaN into amorphous Si₃N₄, at its (000-1) face, is 0.51 eV (11% of the latter layer's calculated gap) under the median of 2 laboratories' measurements. At the nitride's K centre (a dangling bond on Si with three N behind it), HSE06 had the neutral's spin on that Si, as measured, at 6 of 6 sites, and the measured negative U at 2 of 6 sites (with no value at 1). The mean of its two levels was 1.22 eV too low (27% of the gap). This is no independent check. "}, {"for": ["25%: a dangling bond on Si, backed by three N, with Al₀.₂₅Ga₀.₇₅N"], "about": "Plane-wave PAW DFT, with waves that fade out about a cutoff of 510 eV and end at 561, the one k-point (¼, ¼, ¼) and 0.01 eV of Gaussian smearing. The meta-GGA r²SCAN and the screened hybrid HSE06 each relaxed all the atoms, at a fixed lattice. The learned potential PET-MAD proposed the forms. Each defect is in its lowest held charge, and a group such as OH is whole unless a note says otherwise. A layer's band edges are calculated apart, in the same functional on a k-mesh, and lined up by the potential at its inner atoms. They are the bulk material's, and lack a thin layer's confinement, though a monolayer's are those of the lone sheet. A crystal's have r²SCAN's shift from spin–orbit coupling, which nothing else has, and a glass's lie in the tails of its bands. Against 10 measured activation energies of H₂'s reaction with dangling bonds and of the H's loss, with zero-point terms, HSE06 was 0.35 eV off on average (16% of their size). That missed our marks, but beat predicting no change between like cases. The others' mean misses were: HISS 0.36 eV (17%), r²SCAN 0.39 eV (18%). At the Si and Ge of a channel, its barriers counted from H₂ in the gas were on average 0.33 eV too low (21%), and its energies to free an H atom 0.48 eV too high (18%). Some of the measured barriers count from H₂ dissolved in the oxide, which could move that first error by 0.1 eV (6%) either way. Those are all in Si, SiGe, SiC or SiO₂, and no other material's, passivant's or step's energy was checked. r²SCAN's anharmonic X–H stretches were on average 2.6% from 12 measured ones, some of them on free surfaces. That failed our check, as it did no better between like cases than predicting no change. Against 10 measured levels of dangling bonds at Si and SiC under SiO₂, HSE06 was 0.58 eV off on average (28% of the gap). That failed our check, as it did no better between like cases than predicting no change. On Si its +1/0 levels were on average 0.31 eV too low (28%), and its 0/−1 levels 0.13 eV too high (12%). On SiC those of a C adatom over a second-layer C, which may not be the measured centre, were 2.01 eV too high (62%). On the hollow site, which was tried afterwards, its +1/0 level was 0.43 eV too low (13%), and its 0/−1 level 0.92 eV too high (28%). Against 46 measured levels of main-group defects in bulk crystals, placed in the middle of such stacks' channels, HSE06 gave a value for 43, and was 0.13 eV off on average (7% of the gap). That missed our marks, but beat predicting no change between like cases. Against 24 measured levels of transition metals placed likewise, HSE06 was 0.18 eV off on average (13% of the gap). That passed our check. Against 9 measured levels in insulators, which are less surely assigned, HSE06 gave a value for 7, and was 0.54 eV off on average (8% of the insulator's calculated gap), mostly too low. That missed our marks, but beat predicting no change between like cases. Against 36 measured valence offsets at insulators, HSE06 was 0.73 eV off on average (36% of their size), mostly too low. That missed our marks, but beat predicting no change between like cases. HSE06's isotropic hyperfine couplings were a median of 22% from 9 measured ones. That missed our marks, but beat predicting no change between like cases. For Si₃N₄ on the polar faces of Al₀.₂₅Ga₀.₇₅N, the HSE06 barrier for holes from Al₀.₂₅Ga₀.₇₅N into amorphous Si₃N₄, at its (0001) face, is 0.83 eV (19% of the latter layer's calculated gap) under one laboratory's measurement. For Si₃N₄ on the polar faces of Al₀.₂₅Ga₀.₇₅N, the HSE06 barrier for electrons from Al₀.₂₅Ga₀.₇₅N into amorphous Si₃N₄, at its (0001) face, is 0.70 eV (94%) over one laboratory's measurement. At the nitride's K centre (a dangling bond on Si with three N behind it), HSE06 had the neutral's spin on that Si, as measured, at 6 of 6 sites, and the measured negative U at 2 of 6 sites (with no value at 1). The mean of its two levels was 1.22 eV too low (27% of the gap). This is no independent check. "}], "members": [{"member": "0%: a dangling bond on Si, backed by three N, with GaN", "note": "The stack was built round an H atom at this site, so a larger passivant may have less room than one that was there as the insulator grew.", "HSE06": -2.7, "HISS": -3.03, "r²SCAN": -2.75}, {"member": "25%: a dangling bond on Si, backed by three N, with Al₀.₂₅Ga₀.₇₅N", "note": "The stack was built round an H atom at this site, so a larger passivant may have less room than one that was there as the insulator grew.", "HSE06": -2.72, "HISS": -3.04, "r²SCAN": -2.76}], "agreement": {"margin": 0.05, "all methods": {"on_each_member's_sign": {"agree": 2, "disagree": 0}, "on_each_pair's_order": {"agree": 0, "disagree": 0, "too_close_to_tell": 1}}, "HISS against HSE06": {"on_each_member's_sign": {"agree": 2, "disagree": 0}, "on_each_pair's_order": {"agree": 0, "disagree": 0, "too_close_to_tell": 1}, "mean_difference": -0.325, "mean_absolute_difference_as_percent_of_the_mean_size": 12.0, "mean_absolute_difference_in_changes_between_members_as_percent_of_their_mean_size": null}, "r²SCAN against HSE06": {"on_each_member's_sign": {"agree": 2, "disagree": 0}, "on_each_pair's_order": {"agree": 0, "disagree": 0, "too_close_to_tell": 1}, "mean_difference": -0.045, "mean_absolute_difference_as_percent_of_the_mean_size": 1.7, "mean_absolute_difference_in_changes_between_members_as_percent_of_their_mean_size": null}}}]}